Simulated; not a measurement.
{"material": "amorphous SiO₂/largely crystalline HfO₂ with an oxide layer of 50% Mo and 50% Ta", "family": "dipole layers between amorphous silica and largely crystalline hafnia", "design": {"dopant": "Mo", "codopant": "Ta", "share": 50}, "added_cations_1e14_per_cm2": {"Mo": 3.63, "Ta": 3.63}, "method": "Learned potentials made this structure. NEP89 quenched the two films, and PET-MAD relaxed them, and then, with every mass set to 25 u, melted the middle of the stack at 5000 K, held it at 3200 K for 4.5 ps, cooled it to 1400 K in 9 ps and then to 100 K, and relaxed it. r²SCAN at 500 eV (PAW, Γ point, dipole correction) then relaxed it for up to 12 steps, towards 0.12 eV/Å. Atoms tagged 0 stayed where the potentials put them, and those tagged 2 moved as one body. The undoped stacks' and crystalline oxides' values were calculated beforehand in the DFT code, with the same PAW files. A threshold shift is the vacuum step of a blank, which is the same stack with a layer of HfO₂, less this stack's.", "check_against_measurements": "This method missed its check: for six elements, differences between mean shifts were 0.32 V off, where 0.25 was allowed and predicting no change gives 0.44. That supports a large change's direction, and not its size. The other quantities are unchecked. No measured shift was compared for Mo.", "limits": "There is no silicon channel, gate metal or fixed charge, and the layer was put at the interface by hand. The potentials have no explicit long-range electrostatics. PET-MAD's energies favour large dipoles more than r²SCAN's do, so it probably exaggerates differences between layers. The slab's free faces can set its gap. The melt's height is fixed by an assumed volume for each oxide, which the added thickness mostly repeats.", "note": "This is one small glass. Its step scatters from glass to glass by 0.6 to 1.2 V, depending on the layer, so only the mean of many is a prediction. A state's shares are as the DFT code divides it among the atoms, and another division would give other shares.", "zero_of_the_shifts": "The blank only adds HfO₂ to HfO₂, which should shift nothing, yet its vacuum step lies 0.26 ± 0.05 V from that of the stack with no layer, for an unknown cause. So the zero of these shifts is unsure by about that much, and those from the blank were mostly more negative than the measured ones.", "threshold_shift_of_all_cells_V": {"mean": -0.344, "standard_error": 0.074, "cells": 125, "mean_from_the_stack_with_no_layer": -0.078}, "r2SCAN": {"vacuum_step_hafnia_less_silica_eV": -2.05, "slab_gap_eV": 0.778, "highest_filled_state_shares": {"O": 0.95, "Si": 0.05, "Hf": 0.0, "Ta": 0.0, "Mo": 0.0}, "lowest_empty_state_shares": {"O": 0.35, "Si": 0.01, "Hf": 0.01, "Ta": 0.03, "Mo": 0.59}, "threshold_shift_V": 0.905, "largest_force_left_eV_per_angstrom": 0.061, "dopants": {"Mo": {"effective_coordination_number": 4.21, "oxygen_bond_angstrom": 1.808, "share_of_its_oxygens_on_Si": 0.33, "share_of_its_oxygens_on_Hf": 0.33}, "Ta": {"effective_coordination_number": 4.74, "oxygen_bond_angstrom": 1.924, "share_of_its_oxygens_on_Si": 0.16, "share_of_its_oxygens_on_Hf": 0.63}}, "Si_O_Si_bridges": 44, "oxygens_on_one_Si": 9, "O_O_bonds": 0}, "structure_from_the_learned_potentials": {"cell_angstrom": [10.5, 10.5, 30.0], "elements": "O O O O O O O O O Si O O Si Si O Si Si Si O O O O O O O Si O O O O O Si O O O O O O O O O O Si Si Si O Si O O O Si O O O Si Si O O Si Si Si O Si O Si Si O O Si O Si Si O Hf O O Hf Hf Hf O O Hf Hf O O O O Hf O O O O Hf Hf Hf Hf Hf O O O O Hf Hf O O O Hf O Hf O O O Hf Hf O O Hf O O Hf O Hf O O O Hf Hf O O O O O O Hf O O O O O O O O O O O O O Ta Mo O O Mo O O Ta O O O O Mo O Ta O O O Mo O O O O O O O Ta", "tags": "011011101101010001010010001001110010000111001101111111010001000001001111211122121221111211221111112221122222122211212222221212211111221222121111111111111111111111111111111111", "positions_angstrom": [[2.528, 2.356, 7.633], [5.888, 8.209, 10.973], [7.909, 10.278, 10.296], [9.384, 2.866, 5.36], [8.739, 3.437, 14.624], [9.283, 4.512, 12.411], [8.63, 8.065, 16.763], [5.701, 1.542, 8.018], [2.69, 0.371, 11.464], [2.675, 8.574, 9.304], [9.777, 0.232, 5.63], [0.122, 6.47, 11.669], [1.121, 2.605, 8.407], [0.572, 7.974, 11.337], [4.651, 5.591, 5.09], [5.046, 5.304, 8.245], [5.757, 1.38, 6.406], [8.701, 9.089, 9.44], [10.267, 6.33, 7.446], [1.244, 2.268, 12.627], [6.161, 8.542, 7.748], [0.676, 4.146, 8.251], [2.027, 0.303, 14.316], [8.3, 8.687, 6.078], [2.06, 7.514, 8.231], [2.782, 2.344, 6.014], [4.171, 2.062, 10.104], [6.246, 7.569, 5.305], [6.214, 5.723, 7.213], [7.643, 7.897, 9.341], [9.958, 8.544, 10.336], [9.235, 5.693, 11.288], [2.756, 3.814, 5.327], [6.211, 10.37, 5.931], [6.768, 2.081, 10.428], [10.495, 1.789, 7.566], [9.468, 9.701, 8.085], [2.093, 6.323, 5.921], [4.251, 1.66, 5.792], [5.351, 0.266, 11.547], [1.324, 2.088, 9.891], [2.647, 2.711, 15.112], [6.706, 8.83, 6.251], [8.045, 3.649, 5.947], [4.075, 1.24, 11.484], [0.228, 0.306, 11.226], [3.29, 5.213, 5.909], [7.289, 8.566, 13.195], [1.886, 10.037, 9.1], [5.083, 6.511, 9.281], [1.538, 0.547, 10.287], [5.554, 3.993, 9.05], [7.428, 0.66, 12.791], [7.913, 6.525, 11.664], [1.117, 7.121, 6.96], [6.928, 0.66, 11.218], [1.428, 1.684, 5.366], [7.371, 4.934, 5.118], [9.78, 4.975, 8.212], [9.738, 4.62, 13.958], [6.162, 5.963, 5.608], [6.855, 2.518, 5.97], [9.676, 9.382, 6.514], [8.59, 4.231, 7.387], [10.389, 1.69, 5.934], [5.798, 8.016, 9.285], [3.717, 4.89, 7.439], [0.492, 8.458, 6.268], [7.1, 10.002, 13.88], [9.274, 5.199, 9.752], [5.573, 2.436, 9.351], [6.702, 7.48, 12.117], [3.53, 9.038, 24.909], [1.872, 1.026, 16.268], [0.161, 1.518, 19.275], [8.937, 6.444, 18.719], [1.781, 2.637, 24.479], [1.781, 7.886, 24.477], [4.754, 5.697, 17.573], [7.033, 6.597, 24.846], [5.125, 1.087, 19.239], [3.53, 5.222, 23.379], [5.281, 7.886, 24.478], [3.714, 5.407, 21.095], [8.402, 2.593, 19.76], [7.119, 0.088, 21.236], [6.999, 5.385, 21.214], [0.034, 10.473, 23.378], [1.8, 6.948, 19.877], [2.026, 9.934, 19.142], [0.029, 3.788, 24.903], [5.28, 9.353, 23.09], [1.662, 0.921, 20.557], [5.221, 10.324, 20.701], [1.955, 4.132, 16.873], [8.747, 6.196, 20.792], [4.156, 2.763, 19.006], [4.952, 8.43, 20.353], [0.032, 6.598, 24.845], [3.532, 1.348, 24.852], [1.782, 4.102, 23.087], [7.548, 8.008, 18.573], [5.324, 6.551, 20.799], [8.783, 9.357, 23.086], [1.783, 1.375, 22.897], [8.784, 6.628, 22.891], [8.781, 2.635, 24.472], [0.032, 9.04, 24.903], [8.818, 0.815, 20.424], [7.028, 3.786, 24.898], [5.278, 1.374, 22.891], [7.032, 1.347, 24.842], [9.671, 2.94, 18.24], [1.816, 4.919, 20.256], [5.281, 6.625, 22.894], [0.846, 4.352, 14.044], [5.279, 2.636, 24.472], [8.78, 4.105, 23.084], [8.786, 1.377, 22.89], [0.03, 5.222, 23.377], [1.784, 6.624, 22.894], [7.031, 10.47, 23.376], [10.499, 0.054, 21.287], [3.531, 3.789, 24.905], [3.024, 2.217, 17.511], [7.03, 5.222, 23.377], [3.531, 10.471, 23.383], [0.011, 5.234, 21.191], [6.212, 5.622, 16.042], [7.868, 7.929, 20.521], [8.426, 9.952, 18.701], [2.55, 2.84, 20.322], [1.784, 9.35, 23.085], [8.782, 7.888, 24.474], [5.472, 4.085, 18.467], [3.531, 6.597, 24.849], [0.031, 1.347, 24.849], [5.278, 4.103, 23.083], [6.048, 6.66, 18.829], [7.032, 9.038, 24.902], [3.619, 7.531, 17.684], [8.632, 4.563, 17.039], [0.636, 4.307, 18.648], [0.522, 7.758, 17.551], [6.592, 2.673, 16.305], [3.674, 5.026, 15.908], [6.082, 4.121, 14.145], [8.996, 10.254, 16.801], [2.392, 3.286, 13.466], [4.464, 7.5, 15.145], [6.031, 8.93, 17.181], [4.781, 9.037, 15.955], [8.752, 1.526, 17.078], [5.664, 6.572, 13.009], [4.865, 5.525, 14.326], [0.832, 5.647, 16.353], [0.614, 2.592, 16.627], [3.398, 0.156, 21.318], [9.906, 0.646, 13.889], [7.328, 4.015, 15.667], [7.977, 10.154, 15.217], [2.04, 8.149, 18.531], [0.324, 10.283, 16.564], [3.848, 2.311, 12.705], [5.551, 10.005, 14.592], [0.744, 0.146, 13.038], [9.242, 5.917, 14.877], [3.406, 10.016, 16.483], [3.055, 4.827, 18.47], [2.072, 8.054, 10.753], [0.606, 8.802, 12.799], [4.238, 8.848, 9.26], [3.405, 4.858, 13.225], [9.691, 6.386, 16.798]]}, "structure_after_r2SCAN": {"cell_angstrom": [10.5, 10.5, 30.0], "elements": "O O O O O O O O O Si O O Si Si O Si Si Si O O O O O O O Si O O O O O Si O O O O O O O O O O Si Si Si O Si O O O Si O O O Si Si O O Si Si Si O Si O Si Si O O Si O Si Si O Hf O O Hf Hf Hf O O Hf Hf O O O O Hf O O O O Hf Hf Hf Hf Hf O O O O Hf Hf O O O Hf O Hf O O O Hf Hf O O Hf O O Hf O Hf O O O Hf Hf O O O O O O Hf O O O O O O O O O O O O O Ta Mo O O Mo O O Ta O O O O Mo O Ta O O O Mo O O O O O O O Ta", "tags": "011011101101010001010010001001110010000111001101111111010001000001001111211122121221111211221111112221122222122211212222221212211111221222121111111111111111111111111111111111", "positions_angstrom": [[2.528, 2.356, 7.633], [5.892, 8.101, 11.005], [8.012, 10.266, 10.367], [9.384, 2.866, 5.36], [9.129, 3.195, 14.517], [9.378, 4.442, 12.36], [8.913, 7.684, 16.838], [5.701, 1.542, 8.018], [2.77, 0.297, 11.399], [2.703, 8.572, 9.284], [9.777, 0.232, 5.63], [0.208, 6.396, 11.594], [1.121, 2.605, 8.407], [0.609, 7.921, 11.3], [4.651, 5.591, 5.09], [5.046, 5.304, 8.245], [5.757, 1.38, 6.406], [8.731, 9.082, 9.448], [10.267, 6.33, 7.446], [1.412, 2.096, 12.652], [6.161, 8.542, 7.748], [0.676, 4.146, 8.251], [2.229, 0.042, 14.248], [8.3, 8.687, 6.078], [2.06, 7.514, 8.231], [2.782, 2.344, 6.014], [4.235, 2.037, 10.133], [6.246, 7.569, 5.305], [6.214, 5.723, 7.213], [7.637, 7.926, 9.36], [9.993, 8.488, 10.304], [9.304, 5.638, 11.26], [2.756, 3.814, 5.327], [6.211, 10.37, 5.931], [6.812, 2.042, 10.458], [10.495, 1.789, 7.566], [9.468, 9.701, 8.085], [2.093, 6.323, 5.921], [4.251, 1.66, 5.792], [5.44, 0.168, 11.531], [1.337, 2.073, 9.892], [2.715, 2.494, 15.098], [6.706, 8.83, 6.251], [8.045, 3.649, 5.947], [4.167, 1.135, 11.458], [0.319, 0.229, 11.226], [3.29, 5.213, 5.909], [7.387, 8.46, 13.166], [1.918, 10.032, 9.055], [5.072, 6.51, 9.275], [1.594, 0.53, 10.256], [5.575, 3.988, 9.055], [7.472, 0.566, 12.881], [8.008, 6.481, 11.637], [1.117, 7.121, 6.96], [7.004, 0.627, 11.274], [1.428, 1.684, 5.366], [7.371, 4.934, 5.118], [9.78, 4.975, 8.212], [9.969, 4.478, 13.854], [6.162, 5.963, 5.608], [6.855, 2.518, 5.97], [9.676, 9.382, 6.514], [8.59, 4.231, 7.387], [10.389, 1.69, 5.934], [5.812, 8.005, 9.292], [3.717, 4.89, 7.439], [0.492, 8.458, 6.268], [7.276, 9.847, 13.945], [9.265, 5.157, 9.733], [5.624, 2.427, 9.364], [6.767, 7.381, 12.107], [3.97, 8.429, 24.915], [2.15, 0.617, 16.2], [0.531, 1.064, 19.366], [9.316, 5.989, 18.728], [2.221, 2.028, 24.485], [2.222, 7.277, 24.483], [5.148, 5.217, 17.582], [7.473, 5.988, 24.852], [5.48, 0.604, 19.234], [3.97, 4.613, 23.385], [5.721, 7.276, 24.484], [4.167, 4.918, 21.087], [8.811, 2.157, 19.889], [7.553, -0.436, 21.26], [7.421, 4.823, 21.215], [0.475, 9.864, 23.384], [2.145, 6.46, 19.842], [2.379, 9.443, 19.153], [0.469, 3.179, 24.909], [5.72, 8.744, 23.096], [2.083, 0.401, 20.589], [5.649, 9.88, 20.713], [2.292, 3.692, 16.948], [9.163, 5.638, 20.793], [4.528, 2.277, 18.928], [5.514, 7.975, 20.329], [0.472, 5.989, 24.851], [3.973, 0.739, 24.858], [2.222, 3.492, 23.093], [7.887, 7.59, 18.672], [5.793, 6.069, 20.824], [9.224, 8.747, 23.092], [2.224, 0.766, 22.903], [9.225, 6.018, 22.897], [9.221, 2.026, 24.478], [0.472, 8.431, 24.909], [9.254, 0.359, 20.518], [7.468, 3.177, 24.904], [5.718, 0.764, 22.897], [7.472, 0.737, 24.848], [10.032, 2.488, 18.33], [2.249, 4.439, 20.299], [5.721, 6.015, 22.9], [1.089, 4.322, 13.822], [5.72, 2.027, 24.478], [9.221, 3.496, 23.09], [9.227, 0.768, 22.896], [0.471, 4.612, 23.383], [2.224, 6.014, 22.9], [7.472, 9.861, 23.382], [10.937, -0.503, 21.303], [3.971, 3.18, 24.911], [3.417, 1.777, 17.399], [7.47, 4.613, 23.383], [3.971, 9.862, 23.389], [0.433, 4.682, 21.22], [6.579, 5.235, 16.053], [8.231, 7.355, 20.605], [8.806, 9.505, 18.78], [2.968, 2.324, 20.304], [2.224, 8.741, 23.091], [9.223, 7.279, 24.48], [5.871, 3.559, 18.361], [3.971, 5.988, 24.855], [0.472, 0.738, 24.855], [5.719, 3.494, 23.089], [6.446, 6.148, 18.835], [7.472, 8.429, 24.908], [3.993, 7.1, 17.723], [8.954, 4.148, 17.005], [1.035, 3.837, 18.716], [0.893, 7.31, 17.465], [6.986, 2.264, 16.12], [4.03, 4.641, 15.935], [6.484, 3.893, 14.054], [9.268, 9.848, 16.836], [2.56, 3.14, 13.465], [4.886, 7.16, 15.254], [6.342, 8.608, 17.341], [5.087, 8.683, 16.104], [9.027, 1.111, 17.199], [5.846, 6.383, 13.03], [5.197, 5.228, 14.335], [1.072, 5.103, 16.353], [0.927, 2.131, 16.746], [3.802, -0.443, 21.329], [10.089, 0.554, 13.93], [7.695, 3.666, 15.591], [8.277, 9.853, 15.212], [2.386, 7.68, 18.509], [0.582, 9.893, 16.541], [3.995, 2.126, 12.748], [5.8, 9.765, 14.8], [0.871, 0.025, 13.013], [9.497, 5.685, 14.885], [3.581, 9.538, 16.53], [3.462, 4.343, 18.51], [2.108, 8.06, 10.737], [0.616, 8.698, 12.78], [4.266, 8.854, 9.284], [3.712, 4.643, 13.28], [10.0, 5.991, 16.807]]}, "run_times": ["melt and quench of 2 cells with the learned potential PET-MAD, 64 runs (174 atoms): 3,138 to 5,772 s each on 4 vCPUs (AMD EPYC, Intel Xeon).", "r²SCAN relaxation, 128 runs (174 atoms): 139 to 947 s each on 16 vCPUs (AMD EPYC, Intel Xeon).", "HSE06 single point, 4 runs (174 atoms): 534 to 1,585 s each on 16 vCPUs (AMD EPYC, Intel Xeon)."]}